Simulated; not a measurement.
{"formula": "MoSe2", "space_group": "P-6m2", "property": "electronic permittivity and Born charges", "method": {"name": "HSE06 perturbation theory, with the ions held, on the structure from r²SCAN+rVV10", "program": "dft", "known_error": "In our tests of HSE06 on 19 crystals without moments, the electronic permittivity was typically 2% from the measured one, and at worst 35% too low."}, "notes": ["The indices and the reflectance, at normal incidence, hold well below the gap and above the vibrations, and the polarisability is by Clausius and Mossotti's relation. A single permittivity is a mean over directions, and the single index and the reflectance follow from the mean electronic permittivity. The principal indices are listed lowest first, and the birefringence is their spread.", "Tensors have x along a and y in the plane of a and b, and a Born tensor is that of the atom at its site's listed position, with a row for each direction of the field.", "The structure's stability wasn't tested in HSE06.", "The remaining notes are on the crystal's structure and ground state.", "The gap in r²SCAN+rVV10 is typically 20 to 30% too narrow, by our tests."], "caution": "Some of these results are doubtful; see the notes after them.", "values": {"electronic_permittivity": 10.9, "refractive_index": 3.31, "principal_refractive_indices": [2.104, 3.765, 3.765], "birefringence": 1.66, "reflectance_below_the_gap": 0.287, "electronic_polarisability_Å3_per_formula_unit": 12.4, "electronic_permittivity_tensor": [[14.2, 0, 0], [0, 14.2, 0], [0, 0, 4.43]], "born_charges_e": [{"site": "Mo", "mean": -1.35, "tensor": [[-1.78, 0, 0], [0, -1.78, 0], [0, 0, -0.48]]}, {"site": "Se", "mean": 0.67, "tensor": [[0.89, 0, 0], [0, 0.89, 0], [0, 0, 0.24]]}]}, "measured": ["Measured on MoSe2 (2H, P63/mmc): electronic permittivity 17.1 (in the basal plane, infrared reflectivity).", "Measured on MoSe2 (2H, P63/mmc): refractive index 4.93 (at 590 nm, Kramers-Kronig reflectivity).", "Measured on MoSe2 (2H, P63/mmc): refractive index 3.26 (at 400 nm, Kramers-Kronig reflectivity).", "Measured on MoSe2 (P63/mmc): refractive index 4.22.", "Measured on MoSe2 (layered, uniaxial, P63/mmc): size of the birefringence 1.44 (at 1550 nm, optically negative, spectroscopic ellipsometry)."], "structure": {"cell": {"a": 3.302, "c": 7.165}, "sites": [["Mo", "1a", 0, 0, 0], ["Se", "2h", "1/3", "2/3", 0.2314]], "relaxed_in": "r²SCAN+rVV10", "starting_structure": "a calculated one from the Alexandria database"}, "ground_state": {"method": "r²SCAN+rVV10", "program": "dft", "energy_above_hull_meV_per_atom": 26, "magnetic_order": "none"}, "notes_on_the_results": {"notes": ["Where the gap without exact exchange is narrow or closed, as it is here, HSE06's electronic permittivity can be far off.", "The remaining notes are on the crystal's structure and ground state.", "In a separate calculation of its elastic constants at 0 K, a strain lowered the structure's energy, so it came out mechanically unstable. These values are for it undistorted.", "The crystal lies 26 meV per atom above another structure of this formula, one from the Materials Project in space group R3m.", "Another structure of this formula, one from the Materials Project in space group P6_3/mmc, lies 20 meV per atom below the crystal."]}, "run_times": {"this_property": ["HSE06 single point (3 atoms, 81 k-points): 7 s on 16 vCPUs (Intel Xeon).", "HSE06 DFPT permittivity and Born charges with their ground state (3 atoms, 81 k-points, 160-point k-mesh for the field's response in a reduced basis, 4,320-point k-mesh for the sum of the electric susceptibility, 32-point k-mesh for the exact exchange in that response): 5.4 min on 16 vCPUs (Intel Xeon).", "Together these used 89 vCPU-minutes."]}}